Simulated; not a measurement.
{"formula": "LaCoF5", "space_group": "C2/c", "property": "altermagnetism and spin splitting", "method": {"name": "r²SCAN+U (U = 2.3 eV on Co)", "program": "dft", "known_error": "Its classing of a given order agreed with a second analysis for all 137 antiferromagnets in our tests, and r²SCAN overstated the largest splitting by 40% in the one metal that we set against photoemission (Yang et al., arXiv:2405.12575)."}, "notes": ["These values belong to the calculated collinear order, which may well not be the real one, and another order would have others.", "The remaining notes are on the crystal's structure and ground state.", "In our tests on five chlorides and bromides, the gap in r²SCAN with a U was up to 1.5 eV too narrow. We have tested no fluoride, whose gap may be several eV too narrow.", "r²SCAN+U can choose the wrong magnetic order, or give one to a crystal that really has none."], "caution": "Some of these results are doubtful; see the notes after them.", "structure": {"cell": {"a": 9.355, "b": 6.788, "c": 7.965, "beta": 114.84}, "sites": [["La", "4e", 0, 0.444, 0.25], ["Co", "4a", 0, 0, 0], ["F", "4e", 0, 0.0894, 0.25], ["F", "8f", 0.01, 0.3043, 0.9695], ["F", "8f", 0.2322, 0.0222, 0.6201]], "relaxed_in": "r²SCAN+U (U = 2.3 eV on Co)", "starting_structure": "a calculated one from the Alexandria database"}, "values": {"is_altermagnet": true, "largest_spin_moment_within_a_sphere_μB": 2.62, "wave_type": "d", "mean_splitting_in_the_top_1_eV_of_filled_states_eV": 0.011, "mean_splitting_in_the_bottom_1_eV_of_empty_states_eV": 0.007, "largest_splitting_in_those_filled_states_eV": 0.06, "is_clearly_below_other_sorts_of_order": false, "best_other_order_less_best_altermagnet_meV_per_magnetic_atom": 0.0}, "ground_state": {"method": "r²SCAN+U", "program": "dft", "energy_above_hull_meV_per_atom": 106, "magnetic_order": "antiferromagnetic"}, "notes_on_the_results": {"notes": ["In the calculated order, spins are opposed in all of the Co–Co pairs at 3.98 Å. The real crystal's pattern can be another.", "It is an altermagnet, of d-wave type. No translation or inversion takes one spin's atoms to the other's, but a twofold rotation does. So the two spins' bands are split, with a sign that changes across two surfaces through Γ. Of the orders that were searched, the best that isn't an altermagnet lies within 0.5 meV per Co of it, which is too close to rank. That compares the best order of each sort on the structure and k-points of the search's rougher runs, and so leaves out what each gains by relaxing. The two oppose about the same shares of the near pairs of spins, so a list of orders by those shares may show them as one. An order that alternates from cell to cell is no altermagnet. For each of the 5 distinct ways to double the cell, the one that is most like this order was also run, with no atom moved from this order's own relaxed structure. The lowest of those, which alternates across the (100) planes, lies within 0.5 meV per Co of it, which is too close to rank. The energy that is given for the best other order counts the lowest of the doubled cells too.", "The splittings leave out spin–orbit coupling, and are between each band and the same band of the other spin at its k-point. A mean splitting is over a mesh of 1,009 k-points that is skewed to keep off the planes where symmetry allows no splitting. The largest splitting found in the top 1 eV of the filled states is 0.060 eV, between −0.98 and −0.92 eV from the valence top, at a point near k = (0.46, 0.34, 0.15). Bands are paired in order of energy, which understates a splitting where they cross. Here k is in the reciprocal axes of the conventional cell."]}, "run_times": {"this_property": ["r²SCAN+U single point with band energies, 2 runs (14 atoms, 192 k-points, bands at 252 k-points, spin-polarised): 40 to 43 s each on 16 vCPUs (AMD EPYC).", "r²SCAN+U single point, 6 runs (spin-polarised): from 17 s (14 atoms, 120 k-points) to 47 s (28 atoms, 60 k-points) on 16 vCPUs (AMD EPYC), summing to 2.7 min.", "Together these used 65 vCPU-minutes."]}}